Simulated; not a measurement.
{"film": "amorphous In–Ga–Zn oxide (In:Ga:Zn = 2:2:1)", "defect": "one F in place of an O", "series": "F atoms in place of O in amorphous In–Ga–Zn oxide (In:Ga:Zn = 2:2:1), from site to site", "method": "Plane-wave PAW DFT in our DFT code, at the one k-point (¼, ¼, ¼) and at the film's own fixed lattice. r²SCAN found the structures, with the middle of a smooth cutoff at 330 eV in the searches and then at 540 eV. HSE06, DD-PBE0 and HISS are single points at those structures, at 510 eV. DD-PBE0 has 1/ε∞ = 0.278 of exact exchange, by the film's calculated ε∞, and HISS is a double range-separated hybrid. An even number of electrons was relaxed without spin, and then tested for a lower magnetic state in r²SCAN, but not in the hybrids. \"HSE06, relaxed\" is no single point, but has each structure converged again in HSE06. At each charge DFT relaxed starting structures about the site. Where a first round of those gave a form of the wanted sort, with an even number of electrons, a learned potential proposed more. The lowest form of that sort was taken, which needn't be the lowest in the cell. Where hops were searched, it then settled, step by step, into any lower minimum that it reaches with its charge kept, either over less than 0.2 eV or, if that minimum is no hop away, by a way no higher than its lowest hop. The film wasn't annealed about it. At +1 it's the ion F⁻ at the chosen O's site, or within 2.5 Å of it. At −1, r²SCAN searched for a form that traps two further electrons on metals, of which one lies within 4.2 Å of that site or of the ion. Where there is none, or the level (+1/−1) lies over the conduction edge, it's a shallow donor as far as this search shows, and any such trap is at most metastable. Its starts had the ion at or beside its site, so that form and level are for an ion that has had no time to diffuse away. Parting into a neutral vacancy and a distant ion is often lower, and is estimated apart, where both were calculated. That adds the vacancy's formation energy to that of the added ion that is its cell's lowest in r²SCAN, with no interaction or barrier. Charge 0 wasn't searched, since all three traps of one electron that we tested gave it to the band in a larger cell. A formation energy has the Fermi level at the same method's conduction edge, counts F from ½F₂ and O from ½O₂ at rest, and has Kumagai and Oba's correction for a charge's images. A level (q/q′) is the Fermi level at which those charges' lowest forms tie. Unless they say otherwise, levels are counted from the same method's conduction edge in the perfect cell, with its atoms at rest, so a positive one is in the band. The valence edge is that cell's highest filled level, and a level under it means that the holes would rather be in the band. Two charges' forms may lie at different places, and what is calculated from both then includes the energy of that move. The edges are from a 2×2×2 mesh through Γ. Electrons that spread over more than a quarter of the atoms are the band's, and give no value. Atoms' charges and spins, lengths and harmonic wavenumbers are r²SCAN's, the last with all but the defect's own atoms held. A free energy adds the ideal gases, those atoms' modes and an O₂'s spin states, less the chosen O's three modes for each O of the film that those atoms include or replace, and no other change in the film's vibrations or edges. To see whether the glass itself had relaxed, each of r²SCAN's forms was undone and relaxed, which can miss a gain. A form one hop away wasn't, and may include one. It's the end of a hop that was recorded, and others may end lower. In, Ga and Zn count as bonded to O, F or N within 2.65, 2.35 and 2.5 Å, and to Cl within 0.35 more. Two anions are bonded within 2.1 Å, or 2.3 with Cl. A metal's count of O leaves out an added O₂. Its bond to O is broken or made if it passes that length by 0.15 Å on both sides. Coordinates are in Å from the middle of the defect's anions, or from the O that has most of a lone hole, as are a form's distances to the chosen site and to other forms. The film's change leaves out any atom that is added or taken out, with its bonds.", "film's_making": "The film is modelled by 8 cubic, periodic and stoichiometric cells of 168 atoms, with no surface and no hydrogen of their own. A learned potential cooled each from a melt, at 10 K/ps from 1,900 to 700 K, at no pressure. r²SCAN relaxed the cells to zero pressure, though a cube keeps a shear stress of about 1 GPa, and aged them: it put a vacancy (neutral, and +2) or a proton at each O, or a hydride beside each metal atom, relaxed, undid that and relaxed again, and kept any form that was over 0.04 eV lower with no O–O or metal–metal bond. A wider search can still find lower ones. A sputtered or ALD film isn't made so, and its structure may differ.", "known_errors": "At 30 sites of ten such defects in three compositions, r²SCAN's search was repeated with up to twice the starts and other random shakes. Of their 55 forms, 51 kept their energy within 0.05 eV. The other four differed by 0.3 to 0.5 eV (20 to 35% of r²SCAN's mean gap), two each way, so a search can miss a lower form. The two that fell were among the five traps beside F or Cl, so the level (+1/−1) may well be too high, there by 0.15 eV. In cells four times as large, relaxed again in r²SCAN at the lower cutoff and with no new search, 55 formation energies moved by 0.13 eV, and 39 levels by 0.12 (root mean squares; both about 9% of that gap). Those of charged added O, of two holes and of two trapped electrons moved by up to 0.5. At the same structures, 16 r²SCAN levels differed in VASP by 0.04 eV, and 47 formation energies by 0.08 (root mean squares; 3 and 6% of that gap). From each method's conduction edge, 27 two-electron levels of added O, and of N, F or Cl in an O's place, lay on average 0.60 eV higher in r²SCAN than in the RPA with G₀W₀'s edge, and 0.42 higher in HSE06 (20 and 14% of G₀W₀'s gap). DD-PBE0's and HISS's differed from the RPA's by 2 and 4% of it (root mean squares).", "lab_check": "No energy or level of this defect in an amorphous film was compared with a measurement, so those and their trends with composition are unchecked. In crystals, the enthalpies of making ZnF₂ and GaF₃ from their metals' oxides and F₂, with O₂ given off, were compared with measured ones, at 298 K and with r²SCAN's harmonic modes. HSE06's were 2.5% off (0.05 eV for each F; a root mean square), within our bar of 0.2 eV, r²SCAN's and DD-PBE0's 3%, and HISS's 6%. In crystalline In₂O₃ and ZnO, r²SCAN's search found no form that traps further electrons. That agrees with measured films of In₂O₃ and (Mg,Zn)O, in which F is a shallow donor, though most of their F gives no carrier. HSE06's gap of amorphous InGaZnO₄ is 21% under measured ones, and DD-PBE0's and HISS's are 8 to 9% over.", "cell": {"atoms": "In28 Ga28 Zn14 O98", "side_Å": 12.85, "film's_density_g/cm³": 5.88}, "site": "cell 7, site 144 (In4), an O that was chosen at random, apart from its cell's others", "that_O_in_the_perfect_film": {"its_metals_(and_how_many_O_each_has)": "In at 2.10 Å (5 O), In at 2.11 Å (6 O), In at 2.16 Å (6 O), In at 2.65 Å (5 O)", "Bader_charge_e": -1.29, "electron's_potential_energy_over_the_mean_at_O_eV": 0.04, "atoms_within_3.5_Å_of_it_xyz": "O 0.00 0.00 0.00; In -0.82 0.85 1.73; In 1.62 -1.25 0.51; In -0.83 -0.87 -1.80; In 1.49 2.18 -0.12; O 1.45 -1.68 -1.70; O 2.78 0.49 -0.41; O 1.13 2.04 1.83; O 0.03 -2.47 1.75; O -1.63 -2.47 -0.68; O -2.35 -0.69 1.80; Ga -1.73 -2.32 1.14; O 0.22 2.71 -1.54; O -2.15 1.09 -2.16; O -1.86 2.42 1.11; O 2.09 -0.81 2.59"}, "cell's_gap_eV": {"r²SCAN": 1.27, "HSE06": 2.4, "DD-PBE0": 3.38, "HISS": 3.34, "HSE06, relaxed": 2.41}, "calculated_static_permittivity_in_the_correction": 12.5, "charges": [{"charge": "+1", "starting_structures": "35", "it_is": "a fluoride ion", "its_anions": [{"atom": "F", "its_metals_(and_how_many_O_each_has)": "In at 2.17 Å (4 O), In at 2.26 Å (5 O), In at 2.27 Å (5 O)", "Bader_charge_e": -0.79}], "from_the_chosen_site_Å": 0.25, "film's_change": {"furthest_move": "In by 1.39 Å", "move_over_0.5_Å": "1 In and 1 Ga", "bonds_broken": "1 In–O and 1 Ga–O", "bonds_made": "1 In–O and 1 Ga–O"}, "atoms_within_3.5_Å_xyz": "F 0.00 0.00 0.00; In -0.63 1.09 1.76; In 1.92 -1.02 0.58; In -0.60 -0.93 -1.98; O 1.56 -1.51 -1.64; O -1.45 -2.32 -0.71; Ga -1.54 -2.10 1.12; O -2.14 -0.45 1.80; O 0.23 -2.23 1.76; O 1.29 2.09 1.61; O 2.97 0.51 -0.40; O -1.97 1.29 -2.19; O 0.43 2.98 -1.28; O -1.69 2.61 1.09", "its_own_atoms'_wavenumbers_cm⁻¹": [383, 268, 206], "of_which_the_images'_correction_in_r²SCAN_eV": 0.1, "to_add_for_a_free_energy_eV": {"against": "1 bar of F₂ and 0.2 bar of O₂", "100 °C": -0.06}}, {"charge": "−1", "starting_structures": "51, of which 27 shared their charge with a band, or had no bond to hold it", "it_is": "a fluoride ion, with two electrons trapped near it", "its_anions": [{"atom": "F", "its_metals_(and_how_many_O_each_has)": "In at 2.17 Å (5 O), In at 2.25 Å (5 O), In at 2.52 Å (4 O)", "Bader_charge_e": -0.8}], "trapped_electrons": {"of_the_highest_filled_level": "In with 4 O has 18% (and gains 0.48 e), In with 5 O has 11% (and gains 0.40 e)", "closest_of_those_metals": "In–In at 3.15 Å, against 3.57 in the perfect film"}, "from_the_chosen_site_Å": 0.23, "film's_change": {"furthest_move": "O by 1.78 Å", "move_over_0.5_Å": "1 O, 2 In, 2 Zn and 2 Ga", "bonds_broken": "2 In–O, 2 Ga–O and 2 Zn–O", "bonds_made": "1 In–O, 4 Ga–O and 2 Zn–O"}, "atoms_within_3.5_Å_xyz": "F 0.00 0.00 0.00; In 1.83 -1.00 0.59; In -0.60 -0.91 -1.97; In -0.87 1.60 1.74; Ga -1.56 -1.91 1.13; O 1.59 -1.49 -1.67; O -1.43 -2.30 -0.69; O 0.20 -2.20 1.77; O -2.17 -0.27 1.80; O 2.94 0.53 -0.35; O -1.93 1.08 -2.19; O 1.27 2.32 1.72; O 0.62 3.01 -1.37; In -1.46 2.87 -1.07", "its_own_atoms'_wavenumbers_cm⁻¹": [323, 269, 196], "trapped_electrons'_Kohn–Sham_level_from_the_conduction_edge_eV": {"r²SCAN": 0.04, "HSE06": -0.37, "DD-PBE0": -1.16, "HISS": -0.69, "HSE06, relaxed": -0.67}, "of_which_the_images'_correction_in_r²SCAN_eV": 0.07, "to_add_for_a_free_energy_eV": {"against": "1 bar of F₂ and 0.2 bar of O₂"}}], "between_the_charges'_forms_in_r²SCAN_Å": {"+1 and −1": 0.0}, "notes": ["At charge +1, this is the form into which it settled while its hops were searched, 0.06 eV under the first search's lowest in r²SCAN. ", "At charge −1, in r²SCAN, the highest filled level lies over the conduction edge or within 0.3 eV of it, so in a larger cell the band may take its electrons.", "In r²SCAN, HSE06, HISS and relaxed HSE06 it's a shallow donor here, unless the ion can leave its site behind, and this form at −1 is at most metastable."], "note_on_the_runs": "A run of rough relaxations has up to four, with the time of all and the steps of the longest.", "run_times": ["rough r²SCAN relaxations of a search, in our DFT code, 48 runs (168 atoms): 70 to 2,426 s each on 4 vCPUs (AMD EPYC, AMD EPYC 9755, Intel Xeon).", "relaxations with a learned potential, and not DFT (168 atoms): 8 s on one shared H100.", "r²SCAN relaxation and single point, in our DFT code, 6 runs (168 atoms): 171 to 484 s each on 8 vCPUs (AMD EPYC, Intel Xeon).", "single points in HSE06, DD-PBE0, HISS, with the search for lower states, in our DFT code, 3 runs (168 atoms): 39 to 81 s each on one H100.", "HSE06 relaxation and single point, in our DFT code, 3 runs (168 atoms): 22 to 26 s each on one H100.", "r²SCAN force constants by finite differences, in our DFT code, 4 runs (168 atoms): 176 to 262 s each on 8 vCPUs (AMD EPYC, Intel Xeon).", "the molecule F₂ in each method, with its modes, in our DFT code (2 atoms): 147 s on 8 vCPUs (AMD EPYC).", "the molecule O₂ in each method, in our DFT code (2 atoms): 53 s on one H100.", "rough r²SCAN relaxations of a search, in our DFT code (168 atoms): 57 s on 8 vCPUs (AMD EPYC).", "r²SCAN relaxation and single point, in our DFT code (168 atoms): 15 s on one H200.", "single points in HSE06, DD-PBE0, HISS, with the search for lower states, in our DFT code (168 atoms): 37 s on one H200.", "HSE06 relaxation and single point, in our DFT code (168 atoms): 31 s on one H200.", "single points in r²SCAN, HSE06, DD-PBE0, HISS, with the search for lower states, in our DFT code (168 atoms): 126 s on one H200.", "single points in HSE06, with the search for lower states, in our DFT code (168 atoms): 37 s on one H200."]}